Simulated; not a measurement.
{"formula": "Cs2RbSn2Br7", "space_group": "I4/mmm", "property": "Mössbauer parameters", "of": {"nucleus": "119Sn"}, "method": {"name": "r²SCAN+rVV10", "program": "dft", "known_error": "In our tests its isomer shifts missed 27 measured ones by 0.12 mm/s on average, and its splittings were typically a quarter off, and too large for tin(II)."}, "notes": ["The parameters are for atoms at rest. Velocities are for the γ ray of 23.87 keV. The splitting has the sign of eQVzz, for the excited level's tabulated quadrupole moment Q of −132 mb (Stone, IAEA, INDC(NDS)-0833, 2021).", "The isomer shift is against CaSnO₃ or SnO₂, from the density at the nucleus by a straight line that is fitted to the measured shifts of 27 sites. How well it ranks similar crystals hasn't been tested.", "Spin–orbit coupling is left out, which can move the gradients at and beside Sn. In our tests it moved some heavy elements' by next to nothing, and Bi's in Bi₂Se₃ by over half.", "The remaining notes are on the crystal's structure and ground state.", "With spin–orbit coupling a gap in r²SCAN+rVV10 is usually too narrow, so it needn't be nearer the real one than the gap without."], "caution": "The crystal's structure or ground state is in some doubt; see the notes after the results.", "values": {"sites": {"Sn": {"isomer_shift_mm_per_s": 4.06, "quadrupole_splitting_mm_per_s": 0.03, "Vzz_1e21_V_per_m2": -0.41, "asymmetry": 0, "Vzz_axis": "along c (towards a neighbouring Br)"}}}, "structure": {"cell": {"a": 5.753, "c": 29.17}, "sites": [["Cs", "4e", 0, 0, 0.1791], ["Rb", "2a", 0, 0, 0], ["Sn", "4e", 0, 0, 0.3999], ["Br", "2b", 0, 0, 0.5], ["Br", "4e", 0, 0, 0.3005], ["Br", "8g", 0, 0.5, 0.0942]], "relaxed_in": "r²SCAN+rVV10", "starting_structure": "a calculated one from the Alexandria database"}, "ground_state": {"method": "r²SCAN+rVV10", "program": "dft", "energy_above_hull_meV_per_atom": 34, "magnetic_order": "none"}, "notes_on_the_results": {"notes": ["By Löwdin's projections, Sn's valence shell holds 1.90 s and 1.56 p electrons, of which the p orbital along the axis of Vzz holds 0.52 electrons, and the two across it 0.52 each on average. These counts move charge from anions to cations, so they compare only between sites with like neighbours, and to about 0.03 electron. In our tests an imbalance of under 0.2 electron followed the gradient poorly. In a few test crystals an s electron was worth about +3.6 mm/s of shift, and a p electron −0.4.", "The remaining notes are on the crystal's structure and ground state.", "At its size, the gap in r²SCAN+rVV10 is typically 20 to 40% too narrow, by our tests, and can be under half the real one."]}, "run_times": {"this_property": ["r²SCAN+rVV10 single point with electric field gradients (12 atoms, 100 k-points): 33 s on 4 vCPUs (Intel Xeon).", "r²SCAN+rVV10 single point (12 atoms, 100 k-points): 34 s on 4 vCPUs (Intel Xeon).", "Together these used 4.5 vCPU-minutes."]}}